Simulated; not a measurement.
{"formula": "InSiP3", "space_group": "Pnma", "property": "point defect", "of": {"defect": "Si vacancy"}, "method": {"name": "HSE06 supercell at one k-point, with the atoms held where r²SCAN left them after a search in PBEsol, and corrected for its size", "program": "VASP 6.6.1, with our DFT code for the band gap and the permittivities, and pydefect 0.10.1 for the correction"}, "notes": ["Charges from +2 to −2 were calculated, in a supercell of 80 atoms whose images lie 12.2 Å apart. There, at one mean-value k-point, away from Γ, VASP relaxed 16 defect structures with PBEsol, and then, with r²SCAN, the best at each charge that the defect held. A relaxation stops, often at its first step in the second functional, once it is predicted to gain under 4 meV more in the first or 8 meV in the second, and that gain is counted. One that runs out of steps may have up to 50 meV left. The size correction (after Kumagai and Oba) uses a static permittivity of 19 to 27 by axis."], "caution": "Some of these results are doubtful; see the notes after them.", "structure": {"cell": {"a": 6.124, "b": 10.182, "c": 6.58}, "sites": [["In", "4a", 0, 0, 0], ["Si", "4c", 0.0005, 0.25, 0.4199], ["P", "4c", 0.1296, 0.25, 0.1011], ["P", "8d", 0.0968, 0.0665, 0.5927]], "relaxed_in": "r²SCAN", "starting_structure": "a calculated one from the Alexandria database"}, "values": {"host_band_gap_eV": 0.51, "stable_charges": [0], "further_charges_may_be_stable": true, "transition_levels": []}, "ground_state": {"method": "r²SCAN", "program": "our DFT code", "energy_above_hull_meV_per_atom": 19, "magnetic_order": "none"}, "notes_on_the_results": {"notes": ["VASP then ran HSE06 on two of the defect's structures and on the perfect cell, with the atoms held. Those are the states that were stable in r²SCAN or might become so, and the hybrid hasn't tested any other charge. The valence-band top is the perfect cell's highest level, moved by r²SCAN's step from its k-point to the true top, and the gap of 0.5 eV is HSE06's by our DFT code.", "The defect is neutral at every Fermi level, with no level found in the gap. No positive state was found to be stable in the gap. No negative state was found to be stable in the gap (though the crossing (0/−2) lies only 0.11 eV inside the conduction band).", "Counting from the valence-band top, the study from r²SCAN's energies, in the same gap, has no level in the gap.", "At a charge of 0, one P atom nearby moves 2.2 Å, into the empty site, and then has 3 P at 2.22 to 2.26 Å.", "At a charge of 0 it has in effect become P on Si's site beside a vacancy of P. No barrier to that change was calculated, so a plain vacancy may persist, with other levels. Only the nearest neighbours are listed, so longer bonds may be left out.", "The study in r²SCAN has these doubts, which the hybrid hasn't tested. Two or more of the vacancy's holes can bond the anions around it in many ways, and the search began from few of those. In our tests on cations' vacancies a wider one lowered some states by over 1 eV, and changed the stable charges of 25 of 38, mostly by adding a positive one low in the gap. So at the charges that hold that many holes the energy may be too high, and a stable charge or a level may be missing or wrong.", "The remaining notes are on the crystal's structure and ground state.", "In r²SCAN, a gap as narrow as this crystal's is often half the real one, or less."], "on_the_method": {"known_error": "This sort of defect wasn't checked systematically, but donors' levels deeper than 0.1 eV were 0.3 eV from measured ones on average, and anion vacancies' 0.5 eV."}}, "run_times": {"this_property": ["Our DFT code, r²SCAN single point (20 atoms, 24 k-points): 14 s on 4 vCPUs (Intel Xeon).", "Our DFT code, HSE06 single point with band energies, 3 runs (20 atoms, 54 k-points): from 1.9 min (bands at 2 k-points) to 6.5 min (bands at 14 k-points) on 32 vCPUs (Intel Xeon), summing to 13 min.", "Our DFT code, r²SCAN single point with band energies (20 atoms, 75 k-points, bands at 4 k-points): 19 s on 4 vCPUs (Intel Xeon).", "Our DFT code, r²SCAN DFPT Γ-point phonons, permittivity and Born charges with their ground state (20 atoms, 90 k-points, 360-point k-mesh for the density and further k-points of its own for the field's response): 3.6 min on 16 vCPUs (Intel Xeon).", "pydefect, finite-size charge corrections, 16 runs: 2 to 3 s each on 4 vCPUs, summing to 36 s.", "Its runs, timed or not, include those on the perfect crystal, and the semilocal search for the defect's structures."]}}